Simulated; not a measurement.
{"film": "amorphous InGaZnO₄ of low density (5.53 g/cm³)", "defect": "an oxygen vacancy", "method": "Plane-wave PAW DFT in VASP 6.6.1, with the potentials In_d, Ga_d_GW, Zn, O and H, at 450 eV, in a periodic amorphous cell of about 72 metal atoms, made self-consistent at the one k-point (¼, ¼, ¼). Each run begins with a rough one in PBEsol, which in a charged cell gives a BRMIX warning, as it starts from neutral atoms. Every run is a single point at a structure that r²SCAN relaxed in our DFT code, in a cell that a learned potential had quenched. A defect's structure is a minimum from a search about one site. It needn't be the lowest there, nor its charge the stable one. The cell has one defect for about 100 O, and a uniform background cancels any charge. Its O are matched to the perfect film's by the least movement, which also names any vacant site, and a distance from the defect is from the nearest of that site and its H. The O K edge is the absorption of X-rays by one O's 1s electron, in the dipole approximation, as the mean of three polarisations. The cell is made self-consistent, without spin, with a whole 1s electron or half of one taken from that O and from the cell, in the meta-GGA r²SCAN or LAK. With that density held, the empty levels are found at four special k-points. A line's energy is its level, plus the cost in total energy of the whole hole in the same functional, plus one constant for each method, which puts crystalline ZnO's highest peak at 537.6 eV, the median of seven published spectra, which span 1.1 eV. Lines are Gaussians, 1 eV wide at half height, and there are no vibrations or excitations of a second electron. Everything is for 528 to 548 eV. The edge is where the cross-section first reaches 0.25 Mb, the mean energy is weighted by it, and a peak is a maximum that stands out by 3% of the highest. An initial-state shift is the depth of r²SCAN's 1s level with no hole, less the mean in the perfect cell. For that, the levels of the half of the atoms that lie furthest from the defect are aligned with the perfect cell's. The O is the hydroxyl's, or at a vacancy the one within 4 Å whose level the vacancy changes most, up or down. It's compared with the O at the same site of the perfect film. A film's spectrum would be the mean over all its O. The initial-state shifts aren't corrected for the charged defect's periodic images or background. In, Ga and Zn count as bonded to O within 2.65, 2.35 and 2.5 Å, and to H within 2.45, 2.2 and 2.25, and H to O within 1.3.", "film's_making": "The film is modelled by 8 cubic, periodic and stoichiometric cells of 168 atoms, with no surface and no hydrogen of their own. A learned potential cooled each from a melt, at 10 K/ps from 1,900 to 700 K, in a swollen box that it then released, which left it less dense, with wider voids. r²SCAN relaxed the cells to zero pressure, though a cube keeps a shear stress of about 1 GPa, and aged them: it put a vacancy (neutral, and +2) or a proton at each O, or a hydride beside each metal atom, relaxed, undid that and relaxed again, and kept any form that was over 0.04 eV lower with no O–O or metal–metal bond. A wider search can still find lower ones. A sputtered or ALD film isn't made so, and its structure may differ.", "known_errors": "At three sites in r²SCAN with a whole hole, a 3×3×3 mesh in place of the four k-points changed the cross-section by 1% on average, and moved the edge and peaks by at most 0.1 eV, though a faint peak can come or go. No larger cell was tried, and no second code has repeated a spectrum.", "lab_check": "Six measured peaks of crystalline β-Ga₂O₃, In₂O₃ and Mg(OH)₂ were compared with our nearest ones. On the scale that we had fixed beforehand, from the highest peaks of ZnO and MgO, r²SCAN's with a whole hole were 1.0 eV off on average, or 30% of the peaks' spacing, which misses our bar of 15%. That matched different peaks of MgO, so after seeing the spectra we set the scale here on ZnO alone. On it the miss is 0.5 eV (15%) with a whole hole in either functional, which is no fresh test. Half a hole does as well on the oxides, but gives no separate first peak in the hydroxide. The heights weren't checked, and we found no measured spectrum of a film like these or of a defect.", "series": "O K edges: oxygen vacancies in amorphous InGaZnO₄ of low density (5.53 g/cm³)", "cell": {"name": "cell 4, site 114", "atoms_with_no_defect": "In24 Ga24 Zn24 O96", "side_Å": 13.16, "film's_density_g/cm³": 5.53}, "charge": "+2", "metals_about_the_vacant_site_in_the_perfect_film": "InGa2Zn", "atoms_within_4_Å_of_the_defect_or_described_below,_by_their_numbers_in_this_cell,_xyz_in_Å": "the vacant site: 0.00 0.00 0.00; O 147: -0.85 -0.30 -1.67; O 134: 2.27 -0.58 0.58; In 22: 1.05 0.31 2.16; Ga 24: -1.85 1.19 -1.11; Zn 66: -1.45 -1.88 -0.88; O 156: -2.25 1.04 0.67; Ga 35: 2.48 -0.05 -1.17; O 96: 0.26 2.14 1.77; O 94: 0.12 -1.36 2.79; O 105: 2.41 1.84 -1.18; Ga 33: -1.59 2.22 1.89; O 128: -0.97 2.69 -1.73; Zn 53: -1.48 -2.17 2.28; O 77: 2.01 -0.55 -2.87; O 104: -0.11 -3.14 -1.68; Zn 69: 0.98 2.88 -1.95; O 98: -1.88 -3.04 0.59; In 8: -0.08 -1.21 -3.45", "about_this_form": ["A wider search in r²SCAN has since found a lower form at this site and charge."], "O": "atom 77", "is": "the most changed O within 4 Å", "neighbours_(and_how_many_O_each_metal_has)": "Ga at 1.83 Å (4 O), Zn at 2.05 Å (5 O), Zn at 2.20 Å (5 O), In at 2.27 Å (6 O)", "from_the_defect_Å": 3.55, "in_the_perfect_film": "Ga at 1.80 Å (4 O), Zn at 1.99 Å (4 O), In at 2.17 Å (5 O)", "moved_from_there_Å": 0.8, "initial-state_shift_in_r²SCAN_eV": 0.19, "of_which_the_change_from_the_perfect_film_eV": 0.63, "absorption_in_the_perfect_film": {"cross-section_in_Mb_at_every_0.5_eV_from_528_eV": {"r²SCAN, whole hole": "0.00 0.00 0.00 0.00 0.00 0.02 0.07 0.17 0.36 0.61 0.79 0.82 0.82 0.80 0.72 0.68 0.70 0.71 0.68 0.73 0.79 0.77 0.75 0.72 0.66 0.54 0.47 0.45 0.44 0.43 0.41 0.39 0.32 0.25 0.27 0.32 0.37 0.40 0.41 0.42 0.43", "r²SCAN, half a hole": "0.00 0.00 0.00 0.00 0.01 0.04 0.10 0.21 0.37 0.54 0.67 0.74 0.80 0.80 0.76 0.79 0.82 0.78 0.80 0.89 0.92 0.93 0.93 0.94 0.82 0.66 0.59 0.61 0.60 0.57 0.55 0.46 0.34 0.32 0.34 0.38 0.42 0.44 0.45 0.47 0.47", "LAK, whole hole": "0.00 0.00 0.00 0.00 0.01 0.03 0.09 0.20 0.40 0.62 0.76 0.78 0.79 0.75 0.67 0.66 0.70 0.69 0.65 0.70 0.75 0.75 0.73 0.69 0.62 0.51 0.45 0.44 0.44 0.42 0.41 0.38 0.30 0.25 0.27 0.31 0.36 0.38 0.39 0.41 0.41"}, "peaks_in_eV_(and_Mb)": {"r²SCAN, whole hole": "533.4 (0.82), 536.3 (0.71), 538.1 (0.79)", "r²SCAN, half a hole": "534.2 (0.81), 535.9 (0.82), 539.3 (0.95)", "LAK, whole hole": "534.0 (0.79), 536.1 (0.70), 538.3 (0.76)"}, "edge_eV": {"r²SCAN, whole hole": 531.73, "r²SCAN, half a hole": 531.65, "LAK, whole hole": 531.64}, "mean_energy_eV": {"r²SCAN, whole hole": 538.62, "r²SCAN, half a hole": 538.9, "LAK, whole hole": 538.58}}, "absorption_with_the_defect": {"cross-section_in_Mb_at_every_0.5_eV_from_528_eV": {"r²SCAN, whole hole": "0.00 0.00 0.00 0.00 0.00 0.02 0.08 0.21 0.37 0.59 0.86 1.08 1.07 0.84 0.78 0.74 0.70 0.74 0.72 0.63 0.54 0.55 0.54 0.49 0.45 0.50 0.56 0.56 0.50 0.46 0.47 0.48 0.46 0.45 0.47 0.45 0.41 0.39 0.39 0.39 0.36", "r²SCAN, half a hole": "0.00 0.00 0.00 0.00 0.01 0.03 0.09 0.20 0.35 0.52 0.71 1.01 1.19 1.07 0.94 0.86 0.90 0.92 0.88 0.76 0.69 0.66 0.61 0.55 0.57 0.65 0.67 0.62 0.58 0.59 0.61 0.58 0.56 0.57 0.55 0.51 0.49 0.48 0.48 0.45 0.38", "LAK, whole hole": "0.00 0.00 0.00 0.00 0.00 0.04 0.13 0.25 0.40 0.63 0.88 1.06 0.97 0.77 0.76 0.71 0.69 0.73 0.69 0.57 0.50 0.52 0.52 0.47 0.43 0.48 0.54 0.53 0.47 0.45 0.48 0.48 0.46 0.45 0.47 0.43 0.39 0.38 0.39 0.39 0.35"}, "peaks_in_eV_(and_Mb)": {"r²SCAN, whole hole": "533.7 (1.12), 536.6 (0.74), 541.2 (0.57)", "r²SCAN, half a hole": "534.0 (1.19), 536.4 (0.92), 540.9 (0.67)", "LAK, whole hole": "533.6 (1.07), 536.5 (0.73), 538.7 (0.53), 541.1 (0.54), 543.3 (0.49)"}, "edge_eV": {"r²SCAN, whole hole": 531.63, "r²SCAN, half a hole": 531.67, "LAK, whole hole": 531.49}, "mean_energy_eV": {"r²SCAN, whole hole": 538.67, "r²SCAN, half a hole": 538.91, "LAK, whole hole": 538.62}}, "change_from_the_perfect_film_eV": {"edge": {"r²SCAN, whole hole": -0.1, "r²SCAN, half a hole": 0.02, "LAK, whole hole": -0.15}, "mean energy": {"r²SCAN, whole hole": 0.05, "r²SCAN, half a hole": 0.02, "LAK, whole hole": 0.04}}, "run_times": ["r²SCAN ground state, with core levels and field gradients, in VASP, 2 runs (167 to 168 atoms): 605 to 648 s each on 16 vCPUs (AMD EPYC).", "r²SCAN single point with a core hole, and its absorption at that density, in VASP, 2 runs (167 to 168 atoms): 2,198 to 2,347 s each on 16 vCPUs (AMD EPYC, Intel Xeon).", "r²SCAN single point with half a core hole, and its absorption at that density, in VASP, 2 runs (167 to 168 atoms): 2,350 to 2,587 s each on 16 vCPUs (AMD EPYC, Intel Xeon).", "LAK single point with a core hole, and its absorption at that density, in VASP, 2 runs (167 to 168 atoms): 2,285 to 2,407 s each on 16 vCPUs (AMD EPYC, Intel Xeon).", "LAK ground state, with core levels and field gradients, in VASP, 2 runs (167 to 168 atoms): 835 to 904 s each on 16 vCPUs (AMD EPYC)."]}